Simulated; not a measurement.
{"formula": "Au2InGa2", "space_group": "P6_3/mmc", "property": "electron–phonon coupling and superconductivity", "method": {"name": "Harmonic phonons and their coupling to the electrons by linear response in r²SCAN, without spin–orbit coupling, and then the isotropic Eliashberg equations, with an assumed μ* of 0.13, the conventional value (arXiv:cond-mat/9604124), which we take at the phonons' root mean square energy", "program": "dft", "known_error": "In our tests on 39 superconductors it gave 0.3 to 5.5 times the measured transition temperature, and typically 1.3 times, on 20 its λ was typically 1.5 times the value inferred from experiment, and a few metals that hardly superconduct, or don't, got transitions of up to 12 K."}, "notes": ["The mesh of phonons stands for a supercell 13 Å wide. The electrons' smearing of 0.4 eV, with which the phonons were calculated, can hide a weak charge-density wave. For the sums over the Fermi surface, the phonons and their coupling were interpolated onto a much denser mesh.", "Spin–orbit coupling is left out, which may matter with Au.", "Our own script gets the gap at 0 K, which is Δ and not 2Δ, from the isotropic transition by Mitrović's fit, the coherence length from that gap, and the penetration depth from λ and the plasma energy, as means over directions for a crystal without defects."], "caution": "Some of these results are doubtful; see the notes after them.", "structure": {"cell": {"a": 4.224, "c": 13.046}, "sites": [["Au", "4f", "1/3", "2/3", 0.138], ["In", "2b", 0, 0, 0.25], ["Ga", "4f", "1/3", "2/3", 0.5626]], "relaxed_in": "r²SCAN", "starting_structure": "a calculated one from the Materials Project"}, "values": {"electron_phonon_coupling_lambda": 0.46, "lambda_by_the_element_that_moves": {"Au": 0.22, "In": 0.09, "Ga": 0.15}, "three_lowest_branches_share_of_lambda_percent": 27, "most_strongly_coupled_share_of_the_zone_that_gives_half_of_lambda_percent": 43, "superconducting_temperature_K": 0.4, "superconducting_temperature_at_other_mu_star_K": {"0.10": 0.77, "0.16": 0.18}, "superconducting_temperature_anisotropic_K": 0.4, "superconducting_temperature_by_mcmillans_formula_K": 0.5, "superconducting_temperature_by_allen_and_dynes_formula_K": 0.51, "superconducting_gap_meV": 0.061, "london_penetration_depth_nm": 36, "coherence_length_nm": 2400, "sommerfeld_coefficient_with_phonon_enhancement_mJ_per_K2_per_mol_of_formula_units": 5.5, "states_of_both_spins_at_fermi_level_per_eV_per_atom": 0.32, "plasma_energy_eV": 6.6, "root_mean_square_fermi_speed_1e6_m_per_s": 1.03, "coupling_weighted_logarithmic_mean_phonon_energy_meV": 8.9, "coupling_weighted_root_mean_square_phonon_energy_meV": 12, "lambda_times_mean_square_phonon_energy_meV2": 70, "phonon_energy_below_which_half_of_lambda_lies_meV": 8.0, "highest_phonon_energy_meV": 23}, "ground_state": {"method": "r²SCAN", "program": "dft", "energy_above_hull_meV_per_atom": 0, "magnetic_order": "none"}, "notes_on_the_results": {"notes": ["The anisotropic transition temperature is from equations that let the gap vary over the Fermi surface, and follow the density of states away from the Fermi level. At a quarter of that temperature, the middle 90% of the states at the Fermi level have gaps of 0.056 to 0.066 meV, a spread of 17% of their mean. With a transition under 1 K, that spread is unsure, and isn't among the values.", "With an eighth of the points on the mesh for the Fermi surface, λ comes out within 1%, and the transition within 0.1 K. The full mesh's density of states is within 3% of the converged one. The phonons' own mesh wasn't refined. The phonons were calculated directly at none of the wavevectors that would double the primitive cell, so an instability there could be missed."]}, "run_times": {"this_property": ["r²SCAN single point, 2 runs (10 atoms): 8 s (72 k-points) and 13 s (576 k-points) on 4 vCPUs.", "r²SCAN relaxation, 2 runs (10 atoms, 4 steps): 11 s (243 k-points) and 37 s (576 k-points) on 4 vCPUs.", "r²SCAN DFPT electron–phonon coupling with its ground state, Boltzmann resistivity and Eliashberg equations (10 atoms, 243 k-points, 9-point q-mesh, 4,608-point fine k- and q-mesh): 21 min on 60 vCPUs (Intel Xeon).", "Together these used 21 vCPU-hours."]}}